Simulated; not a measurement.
{"step": "CH3N(C)CH* → CH3NC* + CH*", "face": "Rh(111)", "about": "Part of a network of reactions for the thermal atomic layer deposition of Rh on itself. The slab was cut from the crystal at rev-vdW-DF2's lattice (a = 3.811 Å), and is 6.6 Å thick, with its lowest 50% of atoms held. In rev-vdW-DF2's tests of this slab with Cl, CO and an adatom, a finer k-mesh than the energies' moved an energy of adsorption by up to 0.01 eV (0.6%), a wider cell (where the site was the same) by 0.04 eV (2.1%), and more held layers by 0.06 eV (3.0%), where the percentages are of those energies' mean size. The clean slab has no moment in rev-vdW-DF2, but r²SCAN+rVV10 has a magnetic state that is 3 meV an atom lower, which isn't used.", "method": "Plane-wave PAW DFT in our DFT code. rev-vdW-DF2 made the structures and vibrations, from starts that learned potentials proposed, and r²SCAN+rVV10, optB88-vdW and RPBE are single points on those structures. optB88-vdW is close kin to rev-vdW-DF2, so their agreement shows little, and RPBE has no dispersion, so it binds large fragments too weakly. A star marks what is adsorbed. Each fragment is alone in its cell on a clean face, where a film that grows is crowded and rough. Energies are electronic, with no zero-point energy unless they say so. The slab is Rh64, with its lowest 32 atoms held, in a cell of 1.01 nm² by 25 Å, with a dipole correction. Its k-mesh is 2×2 shifted for structures and 3×3 shifted for energies, which are extrapolated from a Gaussian smearing of 0.2 eV. Each energy had a search for lower electronic states. rev-vdW-DF2's also tested for a magnet, and the other methods have spin only where it found one. Wavenumbers are with the slab held still, so by the reduced mass the stretch of a bond to one of its atoms is too low, by up to about half where that atom is much the lighter. Reactants and products are each at their lowest found, and apart, from runs that aren't among those timed here. Atoms count as bonded within 1.22 times the sum of their covalent radii plus 0.1 Å, and hollows of different stacking aren't told apart.", "search": "The learned potential PET-MAD began 18 scans and 40 guesses with the bonds half made, and refined the lowest, which it also tried at 24 other places. Another learned potential climbed from 32 copies of the lowest tops. DFT tried 4 of the lowest paths, and a lower one may exist. Moves between sites and conformers are taken to be faster than the step. One calculator jumped between all these structures, which is the likely cause of any warning on its trajectory's energy.", "known_errors": ["Against 15 barriers of small molecules on Ru, Rh, Ir and NiAl, derived from measurements (three are those of functionals that match molecular beams, one of them RPBE), the mean absolute error was 0.41 eV (46% of the mean size) in rev-vdW-DF2, 0.50 (55%) in r²SCAN+rVV10, 0.35 (39%) in optB88-vdW and 0.16 (18%) in RPBE. On average rev-vdW-DF2 put the 7 from the gas 0.56 eV (77%) too low, the 5 splittings on the surface 0.29 eV (31%) too low and the 3 recombinations 0.28 eV (22%) too high. In rev-vdW-DF2, 29 differences between them of over 0.2 eV (0.87 on average) were 58% off, and 86% had the right sign. So rev-vdW-DF2 missed our pass mark (0.2 eV and 25%, with differences under 50% off and 85% right in sign). RPBE met it. Trends between faces are barely tested. No measured case had a halogen, a precursor or a large ligand, or was on Mo or a silicide.", "A random 162 steps were searched again on PET-MAD alone, about three times as hard and from another seed. In rev-vdW-DF2 its top was over 0.1 eV lower (about 14% of a typical barrier) in 24, and that much higher in 11. Only 10 of the lower ones were converged saddles that lead to the products, and those were at most 0.5 eV lower.", "As a test of the program alone, VASP made r²SCAN+rVV10 single points on the same structures for 1099 steps of smaller fragments without spin. Its barriers differed from our DFT code's by a mean 0.004 eV (0.6% of their mean size), and by at most 0.03."], "outcome": "The top is a saddle that was converged on DFT's forces, with a negative curvature along its mode. DFT relaxations from its two sides gave the structures before and after it. Those could stop at 0.05 eV/Å, so either may be a shelf and no true minimum.", "top_above_the_reactants_eV": {"rev-vdW-DF2": 0.55, "r²SCAN+rVV10": 0.51, "optB88-vdW": 0.64, "RPBE": 0.75, "range": "0.24 eV, 39% of their mean size (0.13 eV without RPBE)"}, "reaction_energy_eV": {"rev-vdW-DF2": -0.78, "r²SCAN+rVV10": -0.86, "optB88-vdW": -0.77, "RPBE": -0.84, "range": "0.09 eV, 11% of their mean size (0.09 eV without RPBE)", "signs": "agree"}, "rates": {"about": "By transition-state theory, at kT/h over the highest in free energy of the top and the two sides, with no tunnelling, diffusion or count of equivalent paths. Where two fragments meet, a constant is per site, and is to be multiplied by both coverages. The adsorbate's atoms vibrate harmonically on a rigid slab, with imaginary modes and those under 50 cm⁻¹ raised to that, which understates the entropy of what is loosely bound.", "°C": [200, 300, 400], "forward": {"rev-vdW-DF2_zero_point_change_to_the_top_eV": -0.09, "rev-vdW-DF2_prefactor_over_the_top_at_300_°C_per_s": "5.7e+12", "log10_rate_constant_per_s": {"rev-vdW-DF2": [7.9, 8.8, 9.4], "r²SCAN+rVV10": [8.3, 9.2, 9.7], "optB88-vdW": [6.9, 8.0, 8.8], "RPBE": [5.7, 7.0, 7.9], "range": [2.6, 2.2, 1.8], "range_without_RPBE": [1.4, 1.2, 0.9]}}, "backward": {"rev-vdW-DF2_zero_point_change_to_the_top_eV": 0.01, "rev-vdW-DF2_prefactor_over_the_top_at_300_°C_per_s": "3.8e+11", "log10_rate_constant_per_s": {"rev-vdW-DF2": [-2.7, -0.2, 1.5], "r²SCAN+rVV10": [-3.1, -0.5, 1.2], "optB88-vdW": [-3.5, -0.9, 1.0], "RPBE": [-5.5, -2.5, -0.4], "range": [2.8, 2.3, 1.9], "range_without_RPBE": [0.8, 0.7, 0.5]}}}, "in_rev-vdW-DF2": {"apart": {"CH3N(C)CH*": "C to 3 Rh; C to 1 Rh", "CH*": "C to 3 Rh", "CH3NC*": "C to 3 Rh"}, "along_the_path": {"before": {"eV_against_the_top_on_the_structures_mesh": -0.47, "parting_N2–C3_Å": 1.41, "bonded": "C to 3 Rh; C to 2 Rh"}, "top": {"eV_against_the_top_on_the_structures_mesh": 0.0, "parting_N2–C3_Å": 1.8, "bonded": "C to 3 Rh (×2); N to 1 Rh"}, "after": {"eV_against_the_top_on_the_structures_mesh": -1.28, "parting_N2–C3_Å": 3.24, "bonded": "C to 3 Rh (×2)"}}, "at_the_top": {"bonds_to_the_slab_Å": {"C1–Rh(s)": [1.96, 1.99, 2.09], "N2–Rh(s)": [2.22], "C3–Rh(s)": [1.96, 2.11, 2.18]}, "own_bonds_Å": {"C1–N2": 1.34, "N2–C3": 1.8, "C3–H4": 1.1, "N2–C5": 1.46, "C5–H6": 1.1, "C5–H7": 1.1, "C5–H8": 1.1}, "bader_charge_e": -0.45, "bader_charges_e": {"C1": 0.19, "N2": -0.97, "C3": -0.2, "H4": 0.09, "C5": 0.33, "H6": 0.04, "H7": 0.04, "H8": 0.04}, "work_function_eV": {"clean": 5.43, "with_it": 4.61}, "d_band_centre_of_the_bonded_atoms_when_clean_eV": -1.77, "largest_move_of_a_slab_atom_Å": 0.13, "wavenumbers_cm-1": "477i 97 125 156 278 292 324 373 434 566 611 636 900 1017 1068 1109 1282 1392 1417 1428 2923 2954 2996 3030", "structure_Å": "C1 0.00 0.00 1.26; N2 0.99 -0.30 2.12; C3 2.61 0.05 1.42; H4 3.16 -0.06 2.38; C5 0.86 -1.27 3.20; H6 1.87 -1.55 3.54; H7 0.32 -2.17 2.87; H8 0.32 -0.79 4.04; Rh(s) -1.38 -0.89 0.13; Rh(s) 1.39 -0.97 0.04; Rh(s) -0.03 1.54 0.06; Rh(s) 4.06 -0.88 0.09; Rh(s) 2.69 1.50 0.11"}}, "run_times": ["a search for a fragment's poses with the learned potential PET-MAD (72 atoms): 352 s on 16 vCPUs (AMD EPYC).", "a search for a step's saddles with the learned potential PET-MAD (72 atoms): 732 s on 16 vCPUs (Intel Xeon).", "rev-vdW-DF2 search for a saddle and its ends in our DFT code, with the learned potential PET-MAD choosing the steps, 2 runs (72 atoms): 615 to 3,074 s each on 16 vCPUs (Intel Xeon).", "rev-vdW-DF2 relaxation of a slab in our DFT code (64 atoms): 27 s on 16 vCPUs (AMD EPYC).", "rev-vdW-DF2 single point on a slab in our DFT code, with a search for lower electronic states, 3 runs (64 to 72 atoms): 18 to 775 s each on 16 vCPUs (AMD EPYC, Intel Xeon).", "r²SCAN+rVV10 single point on a slab in our DFT code, with a search for lower electronic states, 2 runs (64 to 72 atoms): 101 to 438 s each on 16 vCPUs (AMD EPYC, Intel Xeon).", "optB88-vdW single point on a slab in our DFT code, with a search for lower electronic states, 2 runs (64 to 72 atoms): 40 to 47 s each on 16 vCPUs (AMD EPYC).", "RPBE single point on a slab in our DFT code, with a search for lower electronic states, 2 runs (64 to 72 atoms): 29 to 57 s each on 16 vCPUs (AMD EPYC).", "searches for saddles and their ends with a learned potential, and not DFT (72 atoms): 9 s on one shared H100.", "rev-vdW-DF2 force constants of an adsorbate by finite differences in our DFT code, 2 runs (72 atoms): 272 to 315 s each on 16 vCPUs (AMD EPYC)."]}